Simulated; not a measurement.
{"formula": "Na2Zr(OH)6", "space_group": "P-3", "property": "band gap", "method": {"name": "HSE06, without phonons or spin–orbit coupling, but for the values that name the coupling", "program": "dft"}, "values": {"band_gap_eV": 6.91, "gap_type": "direct", "valence_top_at": "Γ", "conduction_bottom_at": "Γ", "least_direct_gap_eV": 6.91, "band_gap_with_spin_orbit_eV": 6.89}, "structure": {"cell": {"a": 5.896, "c": 4.684}, "sites": [["Na", "2d", "1/3", "2/3", 0.0389], ["Zr", "1a", 0, 0, 0], ["O", "6g", 0.009, 0.3026, 0.752], ["H", "6g", 0.1111, 0.3522, 0.5773]], "relaxed_in": "r²SCAN+rVV10", "starting_structure": "a calculated one, made by putting other elements into a structure from the Materials Project or the Crystallography Open Database and relaxing it with the learned potential PET-OMat"}, "ground_state": {"method": "r²SCAN+rVV10", "program": "dft", "energy_above_hull_meV_per_atom": 11, "band_gap_eV": 5.68, "magnetic_order": "none"}, "notes_on_the_results": {"notes": ["The gap with spin–orbit coupling is HSE06's, less the 0.02 eV that the coupling takes from the gap in r²SCAN on this structure."], "on_the_method": {"known_error": "In our tests on 19 crystals other than halides to which it gave over 6 eV, HSE06 missed the measured gap, mostly an edge of absorption, by 0.65 eV on average, and was usually too narrow."}}, "run_times": {"this_property": ["HSE06 single point with band energies (15 atoms, 4×4×4 k-mesh, bands at 1 k-point): 6 s on 16 vCPUs (AMD EPYC).", "r²SCAN single point, 2 runs (15 atoms): 4 s (80 k-points) and 7 s (324 k-points) on 4 vCPUs (AMD EPYC).", "r²SCAN single point with band energies, 2 runs (15 atoms, 80 k-points): 6 s (bands at 74 k-points) and 6 s (bands at 25 k-points) on 4 vCPUs (AMD EPYC).", "r²SCAN+SOC single point with band energies (15 atoms, 80 k-points, with a search for the band edges over many further k-points): 7 s on 16 vCPUs (AMD EPYC).", "Together these used 5.0 vCPU-minutes.", "Of these, the runs added for a study of the band edges with spin–orbit coupling (methods run: r²SCAN, r²SCAN+SOC) used 3.4 vCPU-minutes.", "A calculation may also rest on runs that weren't added for it."]}}